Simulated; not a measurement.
{"material": "Cu(001) on HfO₂(110) (polar orthorhombic hafnia structure)", "family": "metal films on oxides and halides", "design": {"metal": "Cu(001)", "substrate": "o-HfO2(110)"}, "interface": "Cu(001) on HfO₂(110) (polar orthorhombic hafnia structure)", "metal_structure": "fcc", "model": "A clean film on a clean face, at 0 K. It is strained to a common cell with at least six of its atoms to a layer, and never to a smaller one or a multiple of that, even where the two lattices match, so it usually meets the face at many different sites. The work of adhesion is the work to part them, or twice the metal's surface energy if that is less. The contact angle follows from it by the Young–Dupré equation.", "method": "r²SCAN+rVV10 with PAW at 450 eV, in the DFT code. The learned potential PET-MAD searched for the face's reconstruction and the film's placing, and DFT relaxed the lowest that it found, with the ceramic's lower half held and the film's outer layers rigid. There is no dipole correction. Each material's crystal and surface energy, and an insulator's band edges, were calculated once beforehand, and aren't among this design's timed runs.", "check_against_measurements": {"summary": "The work of adhesion was compared with published wetting, mostly read at second hand (Harding 1970, Ogino 1973, Li 1992, Gladkikh 2015, and others). Nearly all is of liquid drops, whose works were divided by 0.78, the median ratio of the liquids' measured tensions to the calculated surface energies. On 46 pairs, changes were 0.73 J/m² off, against 0.84 for predicting none, but changes of substrate alone were no better than predicting none, and Fe, Co and Ni on silica came out about 1 J/m² too low. So the least change is supported only for a change of metal. A single contact angle, fitted to all pairs, does better, at 0.60. Pairs that reacted in the laboratory were left out, though some are allowed here, such as Ti on MgO. The angle was not scored, and the height and the barrier are unchecked. Three pairs that were found later, on Y₂O₃ and BaTiO₃, were missed by 0.4 to 0.6 J/m², and leave those figures nearly as they are. Only 16 of the listed crystals were compared, so the rest are unchecked, as are films of Sb, Bi and compounds.", "properties": {"work of adhesion": {"bar": "missed, with an error in a change of 0.73 J/m² where at most 0.45 was allowed, and 73% of signs right where 80% were needed", "least_change_taken_as_resolved": "0.8 J/m²"}}, "failed": {"a work of adhesion's change between two substrates": "an error in a change of 0.68 J/m², against a bar of 0.45 and 0.60 for predicting no change"}}, "work_of_adhesion_J_per_m2": 1.56, "work_to_part_J_per_m2": 1.56, "work_to_part_before_sides_relax_J_per_m2": 1.85, "work_to_part_by_PET_MAD_J_per_m2": 1.19, "given_back_as_sides_relax_J_per_m2": {"film": 0.08, "ceramic": 0.2}, "contact_angle_degrees": 103, "metal_surface_energy_J_per_m2": 2.02, "ceramic_surface_energy_mean_of_both_faces_J_per_m2": 2.02, "first_layer_above_highest_ceramic_atom_angstrom": 2.07, "first_layer_to_nearest_ceramic_atom": {"Cu–O": {"least_angstrom": 1.95, "mean_angstrom": 2.57, "film_atoms": 6, "film_atoms_near_the_least": 3, "near_means_within_angstrom": 0.35}, "Cu–Hf": {"least_angstrom": 2.78, "mean_angstrom": 3.01, "film_atoms": 6, "film_atoms_near_the_least": 5, "near_means_within_angstrom": 0.35}}, "in_the_top_angstrom_of_a_cell_of_the_bare_face": "4 O and 2 Hf", "area_angstrom2": 36.6, "film_principal_strains": [0.0018, -0.0404], "angle_as_laid_between_film_shortest_in_plane_bond_and_face_shortest_repeat_degrees": 0.0, "k_mesh": [5, 4, 1], "electron_barrier_with_HSE06_edges_eV": 2.69, "ceramic_HSE06_gap_on_its_mesh_eV": 6.14, "barrier_range_over_the_middle_atoms_eV": 0.28, "barrier_definition": "The bulk's HSE06 conduction edge, lined up on the electrostatic potential at the slab's middle atoms, less the slab's r²SCAN+rVV10 Fermi level. The range is the span of those atoms' line-ups. That span is between single sites of a thin, relaxed slab, and isn't the mean's error. In 173 test designs the innermost atoms alone moved the mean by at most about 0.25 eV.", "bulk_HSE06_and_r2SCAN_edges_seconds_on_16_CPUs": 103, "crystals": ["HfO₂ is indexed in Pca21, with a = 5.230 Å, b = 5.018 Å, c = 5.045 Å, as DFT relaxed it. It started from the Materials Project's entry mp-685097, which PET-MAD relaxed first."], "structure_relaxed_by_PET_MAD": {"cell_angstrom": [[0.0, 5.045, 0.0], [-7.248, 0.0, 0.0], [0.0, 0.0, 28.024]], "elements": ["O", "O", "O", "Hf", "Hf", "O", "O", "Hf", "Hf", "O", "O", "O", "O", "O", "O", "Hf", "Hf", "O", "O", "Hf", "Hf", "O", "O", "O", "O", "O", "O", "Hf", "Hf", "O", "O", "Hf", "Hf", "O", "O", "O", "Cu", "Cu", "Cu", "Cu", "Cu", "Cu", "Cu", "Cu", "Cu", "Cu", "Cu", "Cu", "Cu", "Cu", "Cu", "Cu", "Cu", "Cu", "Cu", "Cu", "Cu", "Cu", "Cu", "Cu"], "positions_angstrom": [[-2.454, 1.201, 5.5], [-6.848, 3.395, 5.515], [-2.361, 3.814, 5.672], [-4.039, 0.007, 5.947], [-0.706, 4.972, 5.973], [-5.944, 0.827, 6.04], [-4.441, 3.233, 6.796], [-2.484, 2.509, 7.228], [-6.286, 2.542, 7.247], [-0.796, 1.267, 7.596], [-3.631, 0.718, 7.706], [-0.757, 3.81, 7.702], [-5.897, 1.255, 9.059], [-3.083, 3.217, 9.101], [-5.81, 3.787, 9.154], [-0.362, 0.016, 9.394], [-4.152, 5.023, 9.566], [-2.184, 0.693, 9.977], [-0.677, 3.232, 10.441], [-5.976, 2.51, 10.836], [-2.5, 2.524, 10.989], [-4.316, 1.253, 11.248], [-7.044, 0.714, 11.3], [-4.217, 3.773, 11.327], [-2.146, 1.274, 12.712], [-6.497, 3.24, 12.72], [-2.064, 3.783, 12.788], [-3.842, -0.011, 13.06], [-0.378, 5.017, 13.124], [-5.66, 0.684, 13.652], [-4.163, 3.264, 14.218], [-2.211, 2.469, 14.459], [-6.05, 2.485, 14.542], [-0.532, 1.261, 14.744], [-3.216, 0.733, 14.911], [-0.478, 3.715, 14.869], [-5.466, 0.661, 17.12], [-3.024, 0.601, 16.869], [-7.828, 1.251, 16.87], [-5.392, 3.162, 17.188], [-2.933, 3.15, 17.175], [-7.781, 3.788, 16.864], [-6.622, 2.006, 18.908], [-4.162, 1.899, 18.9], [-1.745, 2.018, 18.893], [-6.631, -0.511, 18.906], [-4.172, -0.565, 18.89], [-1.767, -0.442, 18.828], [-5.394, 0.73, 20.744], [-2.978, 0.73, 20.744], [-7.81, 0.73, 20.744], [-5.394, 3.253, 20.744], [-2.978, 3.253, 20.744], [-7.81, 3.253, 20.744], [-6.602, 1.992, 22.524], [-4.186, 1.992, 22.524], [-1.77, 1.992, 22.524], [-6.602, -0.531, 22.524], [-4.186, -0.531, 22.524], [-1.77, -0.531, 22.524]]}, "structure_relaxed_by_DFT": {"cell_angstrom": [[0.0, 5.045, 0.0], [-7.248, 0.0, 0.0], [0.0, 0.0, 28.024]], "elements": ["O", "O", "O", "Hf", "Hf", "O", "O", "Hf", "Hf", "O", "O", "O", "O", "O", "O", "Hf", "Hf", "O", "O", "Hf", "Hf", "O", "O", "O", "O", "O", "O", "Hf", "Hf", "O", "O", "Hf", "Hf", "O", "O", "O", "Cu", "Cu", "Cu", "Cu", "Cu", "Cu", "Cu", "Cu", "Cu", "Cu", "Cu", "Cu", "Cu", "Cu", "Cu", "Cu", "Cu", "Cu", "Cu", "Cu", "Cu", "Cu", "Cu", "Cu"], "positions_angstrom": [[-2.454, 1.201, 5.5], [-6.848, 3.395, 5.515], [-2.361, 3.814, 5.672], [-4.039, 0.007, 5.947], [-0.706, 4.972, 5.973], [-5.944, 0.827, 6.04], [-4.441, 3.233, 6.796], [-2.484, 2.509, 7.228], [-6.286, 2.542, 7.247], [-0.796, 1.267, 7.596], [-3.631, 0.718, 7.706], [-0.757, 3.81, 7.702], [-5.897, 1.255, 9.059], [-3.083, 3.217, 9.101], [-5.81, 3.787, 9.154], [-0.362, 0.016, 9.394], [-4.152, 5.023, 9.566], [-2.184, 0.693, 9.977], [-0.676, 3.207, 10.413], [-5.974, 2.505, 10.838], [-2.496, 2.518, 10.993], [-4.318, 1.249, 11.239], [-7.022, 0.679, 11.288], [-4.216, 3.765, 11.315], [-2.125, 1.241, 12.676], [-6.498, 3.194, 12.709], [-2.044, 3.751, 12.765], [-3.826, -0.036, 13.051], [-0.365, 4.977, 13.117], [-5.648, 0.631, 13.648], [-4.147, 3.208, 14.156], [-2.188, 2.436, 14.44], [-6.026, 2.431, 14.536], [-0.525, 1.202, 14.728], [-3.188, 0.683, 14.868], [-0.461, 3.66, 14.863], [-5.396, 0.807, 17.017], [-3.02, 0.743, 16.814], [-7.794, 0.967, 16.815], [-5.389, 3.307, 17.095], [-3.019, 3.285, 17.043], [-7.827, 3.503, 16.868], [-6.645, 2.102, 18.754], [-4.18, 2.027, 18.802], [-1.768, 2.087, 18.698], [-6.64, -0.398, 18.75], [-4.185, -0.446, 18.785], [-1.778, -0.39, 18.708], [-5.406, 0.816, 20.59], [-2.99, 0.816, 20.59], [-7.822, 0.816, 20.59], [-5.406, 3.338, 20.59], [-2.99, 3.338, 20.59], [-7.822, 3.338, 20.59], [-6.614, 2.077, 22.371], [-4.198, 2.077, 22.371], [-1.782, 2.077, 22.371], [-6.614, -0.445, 22.371], [-4.198, -0.445, 22.371], [-1.782, -0.445, 22.371]]}, "run_times": ["search of a film's placings with PET-MAD (60 atoms): 60 s on 16 vCPUs (AMD EPYC).", "r²SCAN+rVV10 relaxation of a slab, 5 runs (24 to 60 atoms): 23 to 264 s each on 16 vCPUs (AMD EPYC, Intel Xeon).", "r²SCAN+rVV10 levels of a slab (60 atoms): 83 s on 16 vCPUs (Intel Xeon)."]}